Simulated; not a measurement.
{"formula": "Er2Rh3Si", "space_group": "R-3m", "property": "orbital make-up of the electronic states", "method": {"name": "r²SCAN, with Löwdin's projections of the states", "program": "our DFT code", "known_error": "In our tests on 61 crystals, our DFT code and VASP agreed within 0.05 eV on a centre and 1 point on a share nine times in ten, but another choice of orbitals often changes a share by 10 to 60% of itself, and typically moves a centre by 0.1 eV, or by 0.3 for an early metal's d and 0.7 for a metal's p."}, "notes": ["Our DFT code projects the states on free atoms' orbitals, made orthogonal by Löwdin's method, and our own script averages over energy, so counts and shares are approximate.", "A shell's centre is the mean energy of the middle 80% of its filled states, over all its element's atoms, and its marks are the means around their 10% and 90% points. Its count includes its share of the bonds, so a formally empty shell has one too.", "Energies are from the Fermi level, and states are counted down to −12 eV, or −17 for Er 5d and Si 3p. A shell may have gaps between its marks, so its centre is a mean and needn't be a level. Weight in a distant band can pull a mark far out, and the centre too.", "Densities of states are of both spins, and are converged to about 5%, except beside narrow peaks and in dips. Those at the Fermi level are averaged over about 0.1 eV, so beside a steep edge they take in its tail.", "The rest of the states lies in shells that aren't named, such as most elements' outer s, or in no orbital, as between the atoms. Most metals' empty p shells aren't projected on, so their neighbours' counts and shares take in part of that weight.", "The d shell of Er is wide enough to take in part of the neighbours' states, so its weight in the filled states and at the Fermi level can be too high.", "The remaining notes are on the crystal's structure and ground state.", "Er is calculated as trivalent, with its 4f electrons held in the core, so their moment and levels are left out. Its PAW file is pslibrary's, regenerated with an added f projector that was set by agreement with VASP."], "values": {"filled_shells": {"Er 5d": {"electrons_per_atom": 2.1, "centre_eV": -2.83, "lower_mark_eV": -5.5, "upper_mark_eV": -0.6}, "Rh 4d": {"electrons_per_atom": 8.4, "centre_eV": -2.77, "lower_mark_eV": -4.7, "upper_mark_eV": -1.1}, "Si 3p": {"electrons_per_atom": 2.8, "centre_eV": -3.97, "lower_mark_eV": -5.7, "upper_mark_eV": -1.0}}, "states_at_the_fermi_level_per_eV_per_atom": 0.49, "mean_states_per_eV_per_atom_in_ranges_from_the_fermi_level": {"−1.5 to 0 eV": 0.73, "−0.3 to 0 eV": 0.5, "0 to 0.3 eV": 0.46, "0 to 1.5 eV": 0.43}, "shares_at_the_fermi_level_percent": {"Rh 4d": 41, "Er 5d": 27, "Si 3p": 14, "the rest": 18}, "states_at_the_fermi_level_per_eV_per_atom_of_its_element": {"Er 5d": 0.4, "Rh 4d": 0.39, "Si 3p": 0.41}}, "structure": {"cell": {"a": 5.521, "c": 11.462}, "sites": [["Er", "6c", 0, 0, 0.3701], ["Rh", "9d", 0.5, 0, 0.5], ["Si", "3a", 0, 0, 0]], "relaxed_in": "r²SCAN", "starting_structure": "a calculated one from the Materials Project"}, "ground_state": {"method": "r²SCAN", "program": "our DFT code", "energy_above_hull_meV_per_atom": 10, "magnetic_order_without_4f_moments": "none"}, "notes_on_the_results": {"notes": ["Within 1.5 eV of the Fermi level the density of states, per eV and atom and averaged over about 0.1 eV, is highest (1.55) at −1.45 eV. Within 1.5 eV of the Fermi level it is lowest (0.32) at +0.45 eV."]}, "run_times": {"this_property": ["Our DFT code, r²SCAN single point with density of states (6 atoms, 8×8×8 k-mesh, 15×15×15 k-mesh for the density of states): 10 s on 16 vCPUs (AMD EPYC)."]}}